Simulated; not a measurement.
{"formula": "BaCaSi", "space_group": "P4/nmm", "property": "Seebeck coefficient against doping and temperature", "of": {"carriers": "electrons"}, "method": {"name": "Boltzmann equation at a constant relaxation time, on r²SCAN's bands with spin–orbit coupling", "program": "The DFT code and BoltzTraP2 26.3.1", "known_error": "In our tests on 18 doped crystals with gaps under 1 eV in r²SCAN, it missed 76 measured coefficients by 24 μV/K in the median, and nine in ten by under 100."}, "notes": ["The undoped values hang on the gap, and the coefficient above all on the assumption that electrons and holes have the same relaxation time.", "Each mass is that of one parabolic band with as many electrons and the same conductivity or Seebeck coefficient. Those are of the electrons alone, and count the undoped crystal's own among them.", "The values without an axis are for grains of all orientations side by side.", "While one sign of carrier conducts, the coefficient depends on how the relaxation time changes with energy, and not on its length. The second set of values has scattering in proportion to the density of states, which in doped crystals missed measurements by more, nearly always falling short, and sometimes had the wrong sign.", "The highest power factor is sought among the dopings of 10¹⁷ to 10²¹ per cm³ that give the coefficient the carriers' own sign, and leave the Fermi level within 0.5 eV of the gap.", "Doping only moves the Fermi level in the static crystal's bands, which is crude at 10²¹ per cm³. Phonon drag and polarons are left out, and whether the crystal can be so doped or so heated isn't calculated."], "caution": "Some of these results are doubtful; see the notes after them.", "values": {"net_doping_per_cm3": [1e+18, 1e+19, 1e+20, 1e+21], "seebeck_coefficient_microvolt_per_K": {"300 K": [-294, -135, -48, null], "600 K": [-156, -187, -94, null], "900 K": [-103, -124, -128, null]}, "seebeck_coefficient_with_scattering_by_density_of_states_microvolt_per_K": {"300 K": [-238, -75, 1, null], "600 K": [-184, -134, -19, null], "900 K": [-132, -121, -48, null]}, "seebeck_coefficient_by_axis_microvolt_per_K": {"a": {"300 K": [-295, -135, -49, null], "600 K": [-169, -191, -96, null], "900 K": [-122, -139, -131, null]}, "c": {"300 K": [-288, -147, -30, null], "600 K": [34, -118, -49, null], "900 K": [150, 101, -51, null]}}, "conductivity_over_relaxation_time_1e18_per_ohm_m_s": {"300 K": [0.16, 1.3, 7.8, null], "600 K": [0.73, 1.3, 7.1, null], "900 K": [2.2, 2.5, 6.6, null]}, "conductivity_over_relaxation_time_by_axis_1e18_per_ohm_m_s": {"a": {"300 K": [0.23, 1.9, 11, null], "600 K": [1.0, 1.8, 10, null], "900 K": [3.1, 3.5, 9.5, null]}, "c": {"300 K": [0.021, 0.18, 1.2, null], "600 K": [0.14, 0.2, 0.9, null], "900 K": [0.46, 0.46, 0.73, null]}}, "undoped_seebeck_coefficient_microvolt_per_K": {"300 K": -282, "600 K": -144, "900 K": -100}, "undoped_seebeck_coefficient_with_scattering_by_density_of_states_microvolt_per_K": {"300 K": -355, "600 K": -189, "900 K": -133}, "undoped_seebeck_coefficient_by_axis_microvolt_per_K": {"a": {"300 K": -298, "600 K": -158, "900 K": -120}, "c": {"300 K": -13, "600 K": 63, "900 K": 156}}, "undoped_conductivity_over_relaxation_time_1e18_per_ohm_m_s": {"300 K": 0.039, "600 K": 0.69, "900 K": 2.2}, "undoped_conductivity_over_relaxation_time_by_axis_1e18_per_ohm_m_s": {"a": {"300 K": 0.056, "600 K": 0.97, "900 K": 3.1}, "c": {"300 K": 0.007, "600 K": 0.14, "900 K": 0.46}}, "undoped_carriers_of_each_sign_per_cm3": {"300 K": 2.1e+17, "600 K": 5.2e+18, "900 K": 2.3e+19}, "fermi_level_above_the_conduction_band_bottom_eV": {"300 K": [-0.02, 0.06, 0.22, null], "600 K": [-0.03, 0.02, 0.2, null], "900 K": [0.01, 0.03, 0.17, null]}, "conductivity_mass_in_electron_masses": {"300 K": [0.18, 0.21, 0.36, null], "600 K": [0.26, 0.27, 0.39, null], "900 K": [0.35, 0.36, 0.45, null]}, "seebeck_mass_in_electron_masses": {"300 K": [0.23, 0.25, 0.35, null], "600 K": [0.28, 0.29, 0.36, null], "900 K": [0.34, 0.34, 0.38, null]}, "highest_power_factor_over_relaxation_time_1e10_W_per_m_K2_s": {"300 K": 2.5, "600 K": 6.6, "900 K": 11}, "doping_at_that_power_factor_per_cm3": {"300 K": 9e+18, "600 K": 5e+19, "900 K": 1e+20}, "seebeck_coefficient_at_that_power_factor_microvolt_per_K": {"300 K": -140, "600 K": -122, "900 K": -116}, "gap_of_these_bands_eV": 0.19}, "structure": {"origin_choice": 2, "cell": {"a": 5.058, "c": 7.921}, "sites": [["Ba", "2c", 0.25, 0.25, 0.3632], ["Ca", "2a", 0.75, 0.25, 0], ["Si", "2c", 0.25, 0.25, 0.7825]], "relaxed_in": "r²SCAN", "starting_structure": "a calculated one from the Alexandria database"}, "ground_state": {"method": "r²SCAN", "program": "dft", "energy_above_hull_meV_per_atom": 0, "magnetic_order": "none"}, "notes_on_the_results": {"notes": ["The undoped crystal's own electrons and holes change the coefficient by 10 μV/K or more up to 10¹⁸ per cm³ at 300 K, up to 10¹⁹ at 600 K and up to 10¹⁹ at 900 K, and the second set's often at heavier doping and lower temperature too. Those values hang on the gap, and on giving electrons and holes the same relaxation time. r²SCAN usually makes a gap too narrow. HSE06 gives these bands a gap of 0.44 eV.", "The bands have a gap of 0.19 eV, against a gap of 0.21 eV without spin–orbit coupling.", "Within 0.3 eV of their bottom, the conduction bands have minima at Γ (one valley).", "The sums count the calculated bands' states within 1.2 eV of the band edges, with BoltzTraP2's limit on the Fermi function's argument (fd._FD_XMAX) set to 60. For the second set, our script finds the mean squared velocity at each energy in bins of 0.005 meV, on up to eight randomly shifted k-meshes.", "BoltzTraP2 interpolated the bands from 101 k-points that symmetry leaves distinct, and misses further points near the edges by about 2 meV. As a check, the sums were repeated with those further points in the interpolation, and on a coarser mesh of the interpolated bands, each time with other random shifts. That changes the given tables of Seebeck coefficients and conductivities by 1% or less, with a coefficient's size taken as at least 86 μV/K and at most 500.", "A null Seebeck coefficient at one doping is where the Fermi level would lie over 0.5 eV beyond the gap, which wasn't calculated.", "The remaining notes are on the crystal's structure and ground state.", "In r²SCAN, a gap as narrow as this crystal's is often half the real one, or less."]}, "run_times": {"this_property": ["r²SCAN+SOC single point with band energies, 3 runs (6 atoms, 96 k-points): from 5 s (bands at 27 k-points) to 8 s (bands at 57 k-points) on 16 vCPUs (AMD EPYC), summing to 19 s.", "r²SCAN+SOC single point with band energies (6 atoms, 96 k-points, bands at 11 k-points): 24 s on 4 vCPUs (Intel Xeon).", "BoltzTraP2, band interpolation and Boltzmann transport, 3 runs (6 atoms, 9 bands): from 20 s to 34 s (both of those: 101 irreducible k-points) on 4 vCPUs (AMD EPYC), summing to 76 s.", "BoltzTraP2, band interpolation and search for valleys (6 atoms, 9 bands, 101 irreducible k-points): 5 s on 4 vCPUs (Intel Xeon).", "Together these used 12 vCPU-minutes."]}}